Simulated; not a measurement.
{"formula": "CaCrTeO6", "space_group": "P-31c", "property": "magnetic ground state among collinear orders", "method": {"name": "r²SCAN", "program": "dft", "known_error": "On insulators without a U in our tests, it told rightly whether a magnet has a net moment or is an antiferromagnet in 124 of 135, missed measured ordered moments by 0.4 μB on average, and gave an order to 9 of 22 that really have none. Its competing phases and elements may have used one too. Put on one zero, their energies agreed within 0.13 meV per atom in nine of ten, but about one magnetic run in fifty ended in another state."}, "notes": ["The moments are spins alone, and a site's is that within a sphere whose radius is about 0.4 of its atom's shortest bond.", "The values with spin–orbit coupling rest on a further run, with no atom moved and the spins started along c. All the others leave it out.", "The nearest spins form triangles, whose three spins can't all be opposed. So a non-collinear order, which this search leaves out, may be lower."], "caution": "Some of these results are doubtful; see the notes after them.", "values": {"magnetic_order": "antiferromagnetic", "kind_of_order_is_decided_in_this_method": true, "net_moment_μB_per_formula_unit": 0.0, "site_moments_μB": {"Cr": [1.64, -1.64], "O": [0.06, -0.06, 0.0]}, "with_spin_orbit": {"sizes_of_spin_moments_μB": {"Cr": 1.64}}, "without_it_on_the_same_k_points": {"sizes_of_spin_moments_μB": {"Cr": 1.64}}, "list_of_orders_from_another_structure_or_filling": [{"order": "the ground state's order (spins opposed in 2/3 of the Cr–Cr pairs at 5.08 Å and half at 5.83 Å)", "energy_meV_per_magnetic_atom": -60}, {"order": "spins opposed in 2/3 of the Cr–Cr pairs at 5.08 Å and 2/3 at 5.83 Å", "energy_meV_per_magnetic_atom": -60}, {"order": "spins opposed in 2/3 of the Cr–Cr pairs at 5.08 Å and 1/3 at 5.83 Å", "energy_meV_per_magnetic_atom": -49}, {"order": "parallel spins", "energy_meV_per_magnetic_atom": 0}]}, "structure": {"cell": {"a": 5.083, "c": 10.082}, "sites": [["Ca", "2b", 0, 0, 0], ["Cr", "2c", "1/3", "2/3", 0.25], ["Te", "2d", "2/3", "1/3", 0.25], ["O", "12i", -0.0021, 0.373, 0.6444]], "relaxed_in": "r²SCAN", "starting_structure": "a calculated one from the Alexandria database"}, "ground_state": {"method": "r²SCAN", "program": "dft", "energy_above_hull_meV_per_atom": 17}, "notes_on_the_results": {"notes": ["By their coarse meshes of k-points, the list's energies can be several meV off.", "Spins are opposed in 2/3 of the Cr–Cr pairs at 5.08 Å and in half at 5.83 Å.", "This is the lowest state found from 14 collinear starts. The list's distances and energies, per Cr, are from rougher runs with fewer k-points, on the structure to which parallel spins first relaxed. With the two compared states relaxed and with the full k-points, this state lies 1.7 meV per Cr below parallel spins. The list leaves out further states, from +4.4 up. In the list, the state at 0 is a metal.", "The starting structure's symmetry leaves electrons in a partly filled degenerate level, which this order's lower symmetry splits. Parallel spins weren't found with the same distortion, so the small difference between the two may hold more than a coupling of the spins.", "In its magnetic order, a distortion strains the crystal by up to 1.7% and shifts atoms by up to 0.06 Å, which is averaged out in the structure that is given. Before that averaging, Cr has 6 O (2 at 1.84, 2 at 1.95 and 2 at 1.96 Å).", "The list is from before parallel spins gained 162 meV per Cr, so its differences hold much of that gain, and aren't couplings of the spins.", "Without a U, the gap in r²SCAN of a compound with moments on an open d shell can be several times too narrow."]}}